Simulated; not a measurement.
{"formula": "ZrPtH", "space_group": "P4/nmm", "property": "orbital make-up of the electronic states", "method": {"name": "r²SCAN, with Löwdin's projections of the states", "program": "our DFT code", "known_error": "In our tests on 61 crystals, our DFT code and VASP agreed within 0.05 eV on a centre and 1 point on a share nine times in ten, but another choice of orbitals often changes a share by 10 to 60% of itself, and typically moves a centre by 0.1 eV, or by 0.3 for an early metal's d and 0.7 for a metal's p."}, "notes": ["Our DFT code projects the states on free atoms' orbitals, made orthogonal by Löwdin's method, and our own script averages over energy, so counts and shares are approximate.", "A shell's centre is the mean energy of the middle 80% of its filled states, over all its element's atoms, and its marks are the means around their 10% and 90% points. Its count includes its share of the bonds, so a formally empty shell has one too.", "Energies are from the Fermi level, and states are counted down to −12 eV, or −17 for Zr 4d. A shell may have gaps between its marks, so its centre is a mean and needn't be a level. Weight in a distant band can pull a mark far out, and the centre too.", "Densities of states are of both spins, and are converged to about 5%, except beside narrow peaks and in dips. Those at the Fermi level are averaged over about 0.1 eV, so beside a steep edge they take in its tail.", "The rest of the states lies in shells that aren't named, such as most elements' outer s, or in no orbital, as between the atoms. Most metals' empty p shells aren't projected on, so their neighbours' counts and shares take in part of that weight.", "These states are calculated without spin–orbit coupling, which would split Pt 5d."], "structure": {"origin_choice": 2, "cell": {"a": 3.457, "c": 6.696}, "sites": [["Zr", "2c", 0.25, 0.25, 0.1867], ["Pt", "2c", 0.25, 0.25, 0.6182], ["H", "2a", 0.75, 0.25, 0]], "relaxed_in": "r²SCAN", "starting_structure": "a calculated one from the Open Quantum Materials Database"}, "values": {"filled_shells": {"Zr 4d": {"electrons_per_atom": 3.0, "centre_eV": -3.32, "lower_mark_eV": -6.2, "upper_mark_eV": -0.5}, "Pt 5d": {"electrons_per_atom": 8.9, "centre_eV": -3.43, "lower_mark_eV": -5.2, "upper_mark_eV": -1.8}, "H 1s": {"electrons_per_atom": 1.2, "centre_eV": -5.97, "lower_mark_eV": -7.8, "upper_mark_eV": -3.0}}, "states_at_the_fermi_level_per_eV_per_atom": 0.3, "mean_states_per_eV_per_atom_in_ranges_from_the_fermi_level": {"−1.5 to 0 eV": 0.3, "−0.3 to 0 eV": 0.33, "0 to 0.3 eV": 0.27, "0 to 1.5 eV": 0.37}, "shares_at_the_fermi_level_percent": {"Zr 4d": 58, "Pt 5d": 16, "H 1s": 2, "the rest": 23}, "states_at_the_fermi_level_per_eV_per_atom_of_its_element": {"Zr 4d": 0.53, "Pt 5d": 0.14, "H 1s": 0.021}}, "ground_state": {"method": "r²SCAN", "program": "our DFT code", "energy_above_hull_meV_per_atom": 0, "magnetic_order": "none"}, "notes_on_the_results": {"notes": ["Within 1.5 eV of the Fermi level the density of states, per eV and atom and averaged over about 0.1 eV, is highest (0.70) at +1.45 eV. Within 1.5 eV of the Fermi level it is lowest (0.19) at +0.55 eV."]}, "run_times": {"this_property": ["Our DFT code, r²SCAN single point with density of states (6 atoms, 600 k-points, 3,610-point k-mesh for the density of states): 13 s on 4 vCPUs (AMD EPYC)."]}}